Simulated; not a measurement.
{"formula": "MnFe2SnC", "space_group": "C2/m", "property": "altermagnetism and spin splitting", "method": {"name": "r²SCAN", "program": "dft", "known_error": "Its classing of a given order agreed with a second analysis for all 137 antiferromagnets in our tests, so it is as sure as the calculated order and structure."}, "notes": ["The values leave out spin–orbit coupling.", "The remaining notes are on the crystal's structure and ground state.", "r²SCAN puts the magnetic metals Cr, Fe and Co too low in energy beside many of their compounds, so one that has been made can seem unstable, most of all where that element is among its competing phases. r²SCAN puts grey tin, the reference for Sn, about 0.1 eV per atom too far below white tin, the metal (against the real difference in Mehl et al., arXiv:2010.07168). So a metal's formation energy can be about 0.1 eV too high for each Sn atom, as our fit to measured intermetallics also finds, with a wide scatter. That changes its energy above the hull only where elemental Sn is a competing phase.", "r²SCAN can give a metal moments that are too large, or that the real one lacks, and can choose the wrong order."], "structure": {"cell": {"a": 5.652, "b": 5.543, "c": 4.038, "beta": 93.14}, "sites": [["Mn", "2a", 0, 0, 0], ["Fe", "4f", 0.25, 0.25, 0.5], ["Sn", "2b", 0, 0.5, 0], ["C", "2c", 0, 0, 0.5]], "relaxed_in": "r²SCAN", "starting_structure": "a calculated one from the Alexandria database"}, "values": {"is_altermagnet": false, "largest_spin_moment_within_a_sphere_μB": 2.84}, "ground_state": {"method": "r²SCAN", "program": "dft", "energy_above_hull_meV_per_atom": 90, "magnetic_order": "antiferromagnetic"}, "notes_on_the_results": {"notes": ["In the calculated order, spins are parallel out to 2.77 Å, and opposed in all of the Fe–Fe pairs at 2.83 Å and in all of the Fe–Mn pairs at 2.88 Å. The real crystal's pattern can be another.", "It isn't an altermagnet, since a translation takes one spin's atoms to the other's, which makes the two spins' bands the same at every k-point. None of the orders that were searched is one.", "The remaining notes are on the crystal's structure and ground state.", "The crystal's relaxation began in space group P4/mmm with 5 atoms in the primitive cell, and didn't keep that symmetry."]}}